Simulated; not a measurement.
{"formula": "VPd8Cu2", "space_group": "C2/m", "property": "magnetic ground state among collinear orders", "method": {"name": "r²SCAN", "program": "dft", "known_error": "On metals of V to Ni other than oxides and halides in our tests, it told rightly whether a magnet has a net moment or is an antiferromagnet in 82 of 96, made strong magnets' net moments 14% too large on average, and gave moments to 13 of 22 that have no magnetic order. Its competing phases and elements may have used any of our builds. Put on one zero, their energies agreed within 0.13 meV per atom in nine of ten, but about one magnetic run in fifty ended in another state."}, "notes": ["The moments are spins alone, and a site's is that within a sphere whose radius is about 0.4 of its atom's shortest bond.", "A label such as Pd1 counts that element's sites, in the structure's order.", "The polarisation is averaged over about 0.1 eV.", "Moments that are too large can reverse the polarisation's sign, as they do in iron.", "In our tests r²SCAN made most magnetic metals' net moments too large, a few by over half. A weak moment can be several times too large, and even a large one may not be real."], "caution": "Some of these results are doubtful; see the notes after them.", "values": {"magnetic_order": "ferromagnetic", "kind_of_order_is_decided_in_this_method": true, "net_moment_μB_per_formula_unit": 0.97, "magnetisation_T": 0.072, "site_moments_μB": {"V": 1.41, "Pd1": -0.07, "Pd2": -0.1, "Pd3": -0.05, "Pd4": -0.11}, "spin_polarisation_at_fermi_level_percent": 50, "list_of_orders": [{"order": "parallel spins", "energy_meV_per_magnetic_atom": 0}, {"order": "spins opposed in none of the V–V pairs at 3.90 Å, none at 6.08 Å and half at 7.13 Å", "energy_meV_per_magnetic_atom": 12.3}, {"order": "spins opposed in none of the V–V pairs at 3.90 Å, none at 6.08 Å and all at 7.13 Å", "energy_meV_per_magnetic_atom": 19.2}, {"order": "spins opposed in all of the V–V pairs at 3.90 Å, none at 6.08 Å and half at 7.13 Å", "energy_meV_per_magnetic_atom": 26}]}, "structure": {"cell": {"a": 13.706, "b": 3.904, "c": 6.077, "beta": 106.12}, "sites": [["V", "2a", 0, 0, 0], ["Pd", "4i", 0.0956, 0, 0.4532], ["Pd", "4i", 0.1807, 0, 0.9153], ["Pd", "4i", 0.3616, 0, 0.8128], ["Pd", "4i", 0.455, 0, 0.2686], ["Cu", "4i", 0.2738, 0, 0.3644]], "relaxed_in": "r²SCAN", "starting_structure": "a calculated one from the Alexandria database"}, "ground_state": {"method": "r²SCAN", "program": "dft", "energy_above_hull_meV_per_atom": 20}, "notes_on_the_results": {"notes": ["By their coarse meshes of k-points, the list's energies can be several meV off.", "This is the lowest state found from eight collinear starts. The list's distances and energies, per V, are from rougher runs with fewer k-points, on the structure relaxed from parallel spins. With the full k-points, and relaxed only where that promised a gain, the best other state of short period (spins opposed in none of the pairs at 3.90 Å, none at 6.08 Å and all at 7.13 Å) lies 21 meV per V higher. An order that turns over less often, as with two layers up and two down, or unevenly, as with one spin in four, lies closer to parallel spins, at +13.8 meV per V with the full k-points, but isn't counted as the best other state. The list leaves out further states, from +27 up."]}}